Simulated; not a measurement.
{"formula": "Tl3Bi2PuTe6", "space_group": "C2/m", "property": "relaxed structure and formation energy", "method": {"name": "r²SCAN+rVV10", "program": "dft", "known_error": "On compounds of Pa to Cm in our tests, with or without rVV10, it missed over 50 measured formation enthalpies by 0.07 to 0.08 eV per atom and 147 volumes by 2.2% on average."}, "notes": ["A learned potential took the relaxation's first steps, and DFT finished it. No distortion of lower symmetry was looked for, except any that an order of spins or orbitals brings, so the crystal may be unstable against one.", "The values with spin–orbit coupling rest on a further run, with no atom moved and the spins started along c. All the others leave it out. With Pa to Cm we haven't tested the coupling's effect on the formation energy against measurement, and it can differ much between functionals and between programs.", "The hull is built from a list of measured and predicted phases of these elements, in the same method. Most of those were relaxed by a learned potential and then loosely by DFT, which in a few left the potential's cell as it was.", "In our tests the cohesive energies of Th to Cm missed by up to 1 eV per atom.", "Without spin–orbit coupling, which lowers free atoms of Tl, Pb, Bi and Po, the cohesive energy is too high.", "The density takes Pu's mass number as 244.", "A label such as Tl1 counts that element's sites, in the structure's order.", "Our list of phases has no other structure of this formula, so none was compared.", "A partly filled 5f shell has several states in r²SCAN, and a calculation can end in one that is up to 0.1 eV per atom above the lowest, with another gap and another ranking of the magnetic orders.", "The moments on plutonium are the spins alone, without the orbital moment, which opposes the spin and is usually as large or larger. The real moments on plutonium, and their order, may be quite different, or they may vanish. With five 5f electrons plutonium's real moment is about 1 μB at most, and with six it is zero, so a larger spin here doesn't mean a larger real moment.", "Plutonium has no stable isotope, so this crystal is radioactive.", "Its gap is called direct or indirect in the zone of the magnetic cell, which is twice as large as the crystal's primitive cell and folds its bands.", "Its band edges weren't searched for again with spin–orbit coupling, so its gap with that may be too wide. Its two gaps alone don't show whether spin–orbit coupling has inverted the bands.", "With moments on an open 5f shell, the gap in r²SCAN+rVV10 was typically one to two thirds of HSE06's in our tests, both without spin–orbit coupling, which may narrow them.", "With spin–orbit coupling a gap in r²SCAN+rVV10 is usually too narrow, unless the bands are inverted, so it needn't be nearer the real one than the gap without.", "r²SCAN+rVV10 can choose the wrong magnetic order, or give one to a crystal that really has none."], "caution": "Some of these results are doubtful; see the notes after them.", "values": {"formation_energy_eV_per_atom": -0.571, "energy_above_hull_meV_per_atom": 7, "cohesive_energy_eV_per_atom": 3.14, "band_gap_eV": 0.64, "gap_is_direct": true, "least_direct_gap_eV": 0.64, "density_g_per_cm3": 8.05, "volume_Å3_per_atom": 35.1, "magnetic_order": "antiferromagnetic", "kind_of_order_is_decided_in_this_method": true, "net_moment_μB_per_formula_unit": 0.0, "formation_energy_with_spin_orbit_eV_per_atom": -0.493, "band_gap_with_spin_orbit_eV": 0.19, "dimensions_of_bonding": 3, "is_polar": false, "nearest_neighbours_Å": {"Bi–Te": 3.14, "Pu–Te": 3.15, "Tl–Te": 3.4}, "neighbours": {"Tl1": "6 Te at 3.41 Å [TlTe₆ octahedron, angles 83 to 97°]", "Tl2": "6 Te (2 at 3.40, 2 at 3.41 and 2 at 3.42 Å) [TlTe₆ octahedron, angles 83 to 97°]", "Bi": "6 Te (2 at 3.14, 2 at 3.15 and 2 at 3.16 Å) [BiTe₆ octahedron]", "Pu": "6 Te (2 at 3.15 and 4 at 3.16 Å) [PuTe₆ octahedron]", "Te1": "2 Bi at 3.14 Å, 1 Pu at 3.15 Å and 3 Tl (1 at 3.41 and 2 at 3.42 Å)", "Te2": "2 Bi at 3.15 and 3.16 Å, 1 Pu at 3.16 Å and 3 Tl (1 at 3.40 and 2 at 3.41 Å)"}, "lowest_mixture_of_other_formulas": [{"formula": "TlBiTe2", "space_group": "R-3m", "share_of_atoms": 0.667, "formation_energy_eV_per_atom": -0.345, "structure_is_from": "the Materials Project"}, {"formula": "TlPuTe2", "space_group": "R-3m", "share_of_atoms": 0.333, "formation_energy_eV_per_atom": -1.043, "structure_is_from": "Alexandria"}], "energy_above_that_mixture_meV_per_atom": 7}, "structure": {"cell": {"a": 7.848, "b": 13.577, "c": 8.322, "beta": 108.19}, "sites": [["Tl", "2a", 0, 0, 0], ["Tl", "4g", 0, 0.3339, 0], ["Bi", "4h", 0, 0.1662, 0.5], ["Pu", "2d", 0, 0.5, 0.5], ["Te", "4i", 0.2399, 0, 0.7212], ["Te", "8j", 0.2415, 0.333, 0.724]], "relaxed_in": "r²SCAN+rVV10", "before_relaxation": {"source": "a calculated one from the Alexandria database", "space_group": "C2/m", "cell": {"a": 7.922, "b": 13.713, "c": 8.431, "beta": 108.23}, "sites": [["Tl", "2a", 0, 0, 0], ["Tl", "4g", 0, 0.3326, 0], ["Bi", "4h", 0, 0.1662, 0.5], ["Pu", "2d", 0, 0.5, 0.5], ["Te", "4i", 0.2415, 0, 0.7197], ["Te", "8j", 0.2392, 0.334, 0.7198]]}}, "notes_on_the_results": {"notes": ["Through its 6 Te, each Tl shares edges with 6 Tl, 4 Bi and 2 Pu, and corners with 4 Bi and 2 Pu. Through its 6 Te, Bi shares edges with 6 Tl, 3 Bi and 3 Pu, and corners with 6 Tl. Through its 6 Te, Pu shares edges with 6 Tl and 6 Bi, and corners with 6 Tl.", "The formation energy is relative to hcp Tl, rhombohedral Bi, distorted δ-Pu (not its usual form, antiferromagnetic in r²SCAN+rVV10, unlike the real metal) and trigonal Te.", "In its magnetic order, a distortion shifts atoms by up to 0.01 Å, which is averaged out in the structure that is given."]}, "run_times": {"relaxation_and_ground_state": ["The learned potential PET-OMat, first guess at the structure, which DFT may not use (12 atoms): 8 s on 4 vCPUs (Intel Xeon).", "r²SCAN+rVV10 single point (12 atoms, 3×3×3 k-mesh, spin-polarised): 4.3 min on 4 vCPUs (Intel Xeon).", "r²SCAN+rVV10 single point, 10 runs (spin-polarised): from 23 s (12 atoms, 45 k-points, light settings) to 4.2 min (12 atoms, 128 k-points) on 16 vCPUs, summing to 18 min.", "r²SCAN+rVV10 relaxation, 4 runs (spin-polarised): from 4.1 min (12 atoms, 96 k-points, 3 steps) to 17 min (24 atoms, 48 k-points, 2 steps) on 16 vCPUs (Intel Xeon), summing to 35 min.", "r²SCAN+rVV10 relaxation (24 atoms, 32 k-points, spin-polarised, 6 steps): 33 min on 32 vCPUs (Intel Xeon).", "r²SCAN+rVV10 relaxation, with its SCF unconverged (24 atoms, 32 k-points, spin-polarised): 10 min on 16 vCPUs (Intel Xeon).", "r²SCAN+rVV10 single point with band energies, 3 runs (24 atoms, spin-polarised): from 7.0 min (18 k-points, bands at 13 k-points) to 14 min (48 k-points, bands at 61 k-points) on 16 vCPUs (Intel Xeon), summing to 29 min.", "r²SCAN+rVV10+SOC single point with band energies (24 atoms, 18 k-points, bands at 13 k-points): 73 min on 16 vCPUs (Intel Xeon).", "Together these used 62 vCPU-hours."]}}